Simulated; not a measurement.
{"formula": "Y5As4P", "space_group": "I4/m", "property": "phonon-limited electrical resistivity", "method": {"name": "Harmonic phonons and their coupling to the electrons by linear response in r²SCAN, without spin–orbit coupling, and then the Boltzmann equation, whose result our own script scales to the converged plasma energy", "program": "dft", "known_error": "In our tests it gave 0.35 to 1.6 times the measured resistivities of 37 compounds, and typically 0.85 times."}, "notes": ["As and P are ordered here on sites with like surroundings, over which a real sample may mix them at random. The resistivity is the ordered model's. Scattering by disorder is left out, and can far outweigh the phonons', so the disordered alloy's may be many times higher.", "The mesh of phonons stands for a supercell 12 Å wide. The electrons' smearing of 0.4 eV, with which the phonons were calculated, can hide a weak charge-density wave. For the sums over the Fermi surface, the phonons and their coupling were interpolated onto a much denser mesh.", "The resistivity that is given without an axis is the inverse of the conductivity's mean over directions, the mean free path is a mean too, and the plasma energy a root mean square.", "In our tests on 20 superconductors, λ in r²SCAN was typically 1.5 times the value inferred from experiment."], "values": {"resistivity_300K_microohm_cm": 38, "resistivity_by_axis_300K_microohm_cm": {"a": 38, "c": 38}, "resistivity_rise_300K_percent_per_K": 0.38, "resistivity_77K_microohm_cm": 4.4, "resistivity_of_8nm_wire_along_best_of_three_axes_300K_microohm_cm": 140, "current_weighted_mean_free_path_300K_nm": 27, "drude_lifetime_300K_fs": 43, "electronic_thermal_conductivity_by_wiedemann_franz_300K_W_per_m_K": 19, "plasma_energy_eV": 1.7, "plasma_energy_by_axis_eV": {"a": 1.7, "c": 1.7}, "root_mean_square_fermi_speed_1e6_m_per_s": 0.61, "states_of_both_spins_at_fermi_level_per_eV_per_atom": 0.07, "electron_phonon_coupling_lambda": 0.1, "transport_electron_phonon_coupling": 0.1, "phonon_energy_below_which_half_of_the_transport_coupling_lies_meV": 23, "phonon_energy_below_which_half_of_the_resistivity_at_77K_lies_meV": 22}, "structure": {"cell": {"a": 9.164, "c": 5.798}, "sites": [["Y", "2a", 0, 0, 0], ["Y", "8h", 0.2037, 0.4013, 0], ["As", "8h", 0.0991, 0.7, 0], ["P", "2b", 0, 0, 0.5]], "relaxed_in": "r²SCAN", "starting_structure": "a calculated one from the Alexandria database"}, "ground_state": {"method": "r²SCAN", "program": "dft", "energy_above_hull_meV_per_atom": 3, "magnetic_order": "none"}, "notes_on_the_results": {"notes": ["In μΩ cm, the resistivity is 1207 times the transport coupling, λ_tr, over the square of the plasma energy in eV, times 0.93 for how fully 300 K excites the phonons, and times 0.98 for the rest: the current favours the states that scatter least, and the bands change within kT of the Fermi level. The rise with temperature and the value at 77 K are by Ziman's formula, which at 77 K lay 10 to 80% above the full Boltzmann equation in our tests.", "The wire is a square one along c, the best of three directions at right angles, whose walls scatter every electron diffusely. Wires in other directions may differ: in our two tests on cubic metals, they gave up to 7% more in NiAl, and about twice as much in ReO₃.", "The mean free path isn't scaled to the converged plasma energy, and its convergence with the mesh for the Fermi surface wasn't checked. With an eighth of the points on the mesh for the Fermi surface, the resistivity comes out 3% lower, and changes by up to 5% along single directions, and the wire's differs by 1%. The full mesh's density of states is within 3% of the converged one. The phonons' own mesh wasn't refined."]}, "run_times": {"this_property": ["r²SCAN single point, 2 runs (10 atoms): 7 s (45 k-points) and 20 s (360 k-points) on 4 vCPUs (Intel Xeon).", "r²SCAN relaxation (10 atoms, 160 k-points, 2 steps): 12 s on 16 vCPUs (Intel Xeon).", "r²SCAN DFPT electron–phonon coupling with its ground state, Boltzmann resistivity and Eliashberg equations (10 atoms, 6×6×6 k-mesh, 2×2×2 q-mesh, 14×14×14 fine k- and q-mesh): 49 min on 60 vCPUs (Intel Xeon).", "Together these used 49 vCPU-hours."]}}